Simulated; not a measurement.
{"formula": "SrCo2(PO4)2·2H2O", "space_group": "C2/m", "property": "refractive index and optical absorption", "method": {"name": "r²SCAN+U by independent particles, moved to HSE06's gap, without excitons, local fields, phonons or spin–orbit coupling", "program": "dft", "known_error": "We have no test on magnets, and in our tests on 54 other crystals with direct gaps over 1.2 eV, it missed the refractive index measured below the gap by 3% on average."}, "notes": ["In a magnet one shift for all transitions is crude, and those within an ion's own shell, which colour many such crystals, are missing.", "The onsets share the error of HSE06's gap. In our tests on 44 magnetic insulators of 3d metals, HSE06 missed the measured gap, mostly an edge of absorption, by 0.7 eV on average, and was usually too wide.", "The remaining notes are on the crystal's structure and ground state.", "In our tests on oxides, the gap in r²SCAN with a U missed measured ones by 0.5 eV on average, and was about as often too wide as too narrow.", "r²SCAN+U can choose the wrong magnetic order, or give one to a crystal that really has none."], "structure": {"cell": {"a": 8.932, "b": 6.115, "c": 7.429, "beta": 114.27}, "sites": [["Sr", "2a", 0, 0, 0], ["Co", "4f", 0.25, 0.25, 0.5], ["H", "4i", 0.071, 0, 0.6357], ["H", "4i", 0.25, 0, 0.7897], ["P", "4i", 0.4119, 0, 0.2197], ["O", "4i", 0.1803, 0, 0.6389], ["O", "4i", 0.294, 0, 1.0021], ["O", "4i", 0.2988, 0, 0.3354], ["O", "8j", 0.0196, 0.2915, 0.2708]], "relaxed_in": "r²SCAN+U (U = 2.3 eV on Co)", "starting_structure": "a calculated one from the Open Quantum Materials Database"}, "values": {"refractive_index_at_long_wavelengths": 1.69, "electronic_permittivity": 2.87, "refractive_index_at_589_nm": 1.71, "refractive_index_at_589_nm_by_polarisation": {"along b": 1.69, "at 24° from a": 1.7, "at 49° from c": 1.73}, "birefringence_at_long_wavelengths": 0.039, "birefringence_at_589_nm": 0.041, "abbe_number": 64, "onset_of_direct_absorption_at_1_per_μm_eV": 5.02, "onset_above_band_gap_eV": 0.4, "onset_of_direct_absorption_at_10_per_μm_eV": 6.96, "direct_absorption_at_589_nm_per_μm": 0, "efficiency_of_an_ideal_solar_cell_0.5_μm_thick_by_direct_absorption_percent": 0.0}, "ground_state": {"method": "r²SCAN+U", "program": "dft", "energy_above_hull_meV_per_atom": 9, "magnetic_order": "antiferromagnetic"}, "notes_on_the_results": {"notes": ["Every transition is moved up by 1.19 eV, which makes the least direct gap 4.62 eV, as in HSE06. That is also its band gap.", "The transition across r²SCAN+U's least direct gap is forbidden or nearly so: its Kane energy 2|p|²/m is under 0.01 eV. No transition at that point up to 3.0 eV higher has a mean Kane energy of 1 eV.", "Direct absorption that is under 1 per μm, but can still matter in a thick piece, begins at the least direct gap of 4.62 eV.", "Some polarisation reaches 1 per μm at 4.95 eV, and each has done so by 5.12 eV. But they don't all reach it at once until 5.41 eV.", "Up to 12 eV, the mean ε₂, smoothed by 0.1 eV, has peaks of 0.94 at 7.3 eV and 2.9 at 11.3 eV."]}, "run_times": {"this_property": ["HSE06 single point with band energies (38 atoms, 20 k-points, bands at 8 k-points, spin-polarised): 95 s on 16 vCPUs (Intel Xeon).", "r²SCAN+U single point with independent-particle optics (38 atoms, 120 k-points, 60-point k-mesh for the optics, 239 bands, k·p interpolation between the k-points, spin-polarised): 3.2 min on 16 vCPUs (Intel Xeon).", "r²SCAN+U single point with independent-particle optics (38 atoms, 120 k-points, 1 k-point for the optics, 84 empty bands, spin-polarised): 3.1 min on 16 vCPUs (Intel Xeon).", "Together these used 2.1 vCPU-hours."]}}